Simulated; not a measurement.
{"formula": "BaCaNi", "space_group": "P2_1/m", "property": "electric field gradients and quadrupole couplings", "method": {"name": "r²SCAN+rVV10", "program": "our DFT code", "known_error": "In our tests on 74 crystals, 83 quadrupole couplings of various elements lay typically 10% from the measured ones, and within 25% four times in five, though small ones can be far off."}, "notes": ["The gradients are for atoms at rest. Vzz is the tensor's principal value of largest size. A coupling is the size of eQVzz/h, for the isotope's tabulated quadrupole moment Q (Stone, IAEA, INDC(NDS)-0833, 2021).", "The gradient at Ni is less sure than the known error says. In our repeats of gradients over 0.3 × 10²¹ V/m² that passed our other checks, our DFT code's and VASP's sizes differed by over a quarter at 17 of 48 sites of Ni and 12 of 44 of Ir, against 4% of all others."], "caution": "Some of these results are doubtful; see the notes after them.", "structure": {"cell": {"a": 6.074, "b": 4.157, "c": 8.333, "beta": 100.35}, "sites": [["Ba", "2e", 0.2071, 0.25, 0.3182], ["Ca", "2e", 0.3216, 0.25, 0.8622], ["Ni", "2e", 0.8993, 0.25, 0.9744]], "relaxed_in": "r²SCAN+rVV10", "starting_structure": "a calculated one from the Alexandria database"}, "values": {"sites": {"Ba": {"Vzz_1e21_V_per_m2": -8.62, "asymmetry": 0.43, "Vzz_axis": "at 26° to its shortest bond (to Ni)", "isotope": "137Ba", "quadrupole_coupling_size_MHz": 49.2, "highest_NQR_line_MHz": 25.4}, "Ca": {"Vzz_1e21_V_per_m2": 2.25, "asymmetry": 0.97, "isotope": "43Ca", "quadrupole_coupling_size_MHz": 2.22, "highest_NQR_line_MHz": 0.428}, "Ni": {"Vzz_1e21_V_per_m2": 3.09, "asymmetry": 0.19, "isotope": "61Ni", "quadrupole_coupling_size_MHz": 12.1, "highest_NQR_line_MHz": 6.1}}}, "ground_state": {"method": "r²SCAN+rVV10", "program": "our DFT code", "energy_above_hull_meV_per_atom": 67, "magnetic_order": "none"}, "notes_on_the_results": {"notes": ["At Ca and Ni, a coarser mesh of k-points may change the gradient by up to a quarter, or by 0.04 × 10²¹ V/m² where it is small.", "Where the asymmetry is near 1, Vzz's sign and axis say little."]}, "run_times": {"this_property": ["Our DFT code, r²SCAN+rVV10 single point with electric field gradients, 2 runs (6 atoms): 24 s (924 k-points) and 32 s (1,936 k-points) on 16 vCPUs (AMD EPYC)."]}}